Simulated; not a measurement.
{"formula": "Nd2USe5", "space_group": "Pnma", "property": "electric field gradients and quadrupole couplings", "method": {"name": "r²SCAN+rVV10", "program": "our DFT code", "known_error": "In our tests on 74 crystals, none a known magnet or with a U, 83 quadrupole couplings lay typically 10% from the measured ones, but small ones can be far off, and in four salts with nearly degenerate d orbitals Fe's Mössbauer splittings were mostly 1.6 to 3 times too large."}, "notes": ["The gradients are for atoms at rest. Vzz is the tensor's principal value of largest size. A site's number counts its element's sites in the structure's order.", "Spin–orbit coupling is left out, which can move the gradients at and beside U. In our tests it moved some heavy elements' by next to nothing, and Bi's in Bi₂Se₃ by over half.", "The gradients are those of the magnetic state, whose order, uneven filling of the orbitals or slight distortion can give a site a gradient or an asymmetry that the structure's symmetry forbids. Where it makes a site's atoms differ, the largest is given.", "The remaining notes are on the crystal's structure and ground state.", "Nd is calculated as trivalent, with its 4f electrons held in the core, so their moment and levels are left out. Its PAW file is pslibrary's, regenerated with an added f projector that was set by agreement with VASP.", "A partly filled 5f shell has several states in r²SCAN, and a calculation can end in one that is up to 0.1 eV per atom above the lowest, with another gap and another ranking of the magnetic orders.", "The ground state's moments on uranium are the spins alone, without the orbital moments that spin–orbit coupling brings. The real moments on uranium, and their order, may be quite different, or they may vanish.", "r²SCAN puts the filled 5f levels of uranium too high and the empty ones too low, so the real gap may be much wider than r²SCAN's.", "r²SCAN+rVV10 can choose the wrong magnetic order, or give one to a crystal that really has none."], "caution": "The crystal's structure or ground state is in some doubt; see the notes after the results.", "structure": {"cell": {"a": 12.352, "b": 8.44, "c": 7.851}, "sites": [["Nd", "8d", 0.178, 0.001, 0.0226], ["U", "4c", 0.4894, 0.25, 0.0763], ["Se", "4c", 0.2153, 0.25, 0.3023], ["Se", "4c", 0.3157, 0.25, 0.8286], ["Se", "4c", 0.4995, 0.25, 0.459], ["Se", "8d", 0.0955, 0.0444, 0.6641]], "relaxed_in": "r²SCAN+rVV10", "starting_structure": "a calculated one from the Materials Project"}, "values": {"sites": {"Nd": {"Vzz_1e21_V_per_m2": null}, "U": {"Vzz_1e21_V_per_m2": null}, "Se1": {"Vzz_1e21_V_per_m2": 5.38, "asymmetry": 0.59, "Vzz_axis": "along b"}, "Se2": {"Vzz_1e21_V_per_m2": -5.66, "asymmetry": 0.15, "Vzz_axis": "at 25° to its shortest bond (to U)"}, "Se3": {"Vzz_1e21_V_per_m2": -5.98, "asymmetry": 0.31, "Vzz_axis": "towards a neighbouring U"}, "Se4": {"Vzz_1e21_V_per_m2": -6.08, "asymmetry": 0.38, "Vzz_axis": "at 12° to its shortest bond (to U)"}}}, "ground_state": {"method": "r²SCAN+rVV10", "program": "our DFT code", "energy_above_hull_meV_per_atom": 0, "magnetic_order_without_4f_moments": "antiferromagnetic", "kind_of_order_is_decided_in_this_method": false}, "notes_on_the_results": {"notes": ["In 10²¹ V/m², Vzz comes out as +6.65 (asymmetry 0.52) at Nd. That isn't given as a value, since the 4f electrons are frozen as a round shell, which leaves out their own gradient.", "In 10²¹ V/m², Vzz comes out as +12.5 (asymmetry 0.70) at U. That isn't given as a value, since the f shell may be partly filled, and this calculation can't be relied on for which of its orbitals are filled.", "By Löwdin's projections, Se2's p orbital along the axis of Vzz holds 1.55 electrons, and the two across it 1.55 each on average; Se3's p orbital along the axis of Vzz holds 1.58 electrons, and the two across it 1.54 each on average; Se4's p orbital along the axis of Vzz holds 1.51 electrons, and the two across it 1.50 each on average. These counts move charge from anions to cations, so they compare only between sites with like neighbours, and to about 0.03 electron. In our tests an imbalance of under 0.2 electron followed the gradient poorly.", "The remaining notes are on the crystal's structure and ground state.", "The magnetic order is undecided, since the lowest states are too close to rank with confidence.", "The gap depends on the order: in r²SCAN+rVV10 and on the same k-points, another state, with a net moment of 2.0 μB per formula unit, has a gap that is 0.09 eV narrower.", "A further run in VASP shows that spin–orbit coupling may open, close or invert a gap in the ground state."]}, "run_times": {"this_property": ["Our DFT code, r²SCAN+rVV10 single point with electric field gradients (32 atoms, 75 k-points, spin-polarised): 3.9 min on 16 vCPUs (AMD EPYC).", "Our DFT code, r²SCAN+rVV10 single point (32 atoms, 75 k-points, spin-polarised): 7.6 min on 16 vCPUs (AMD EPYC).", "Together these used 3.1 vCPU-hours."]}}